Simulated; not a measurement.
{"formula": "Ca3Ga2P4", "space_group": "C2/c", "property": "point defect", "of": {"defect": "Cr on Ga's site"}, "method": {"name": "HSE06 supercell at one k-point, with the atoms held where r²SCAN left them after a search in PBEsol, and corrected for its size", "program": "VASP 6.6.1, with our DFT code for the band gap and the permittivities, and pydefect 0.10.1 for the correction", "known_error": "Twelve levels of V to Ni in five semiconductors, none an oxide or halide, lay 0.2 eV too near the valence band on average and up to 0.75."}, "notes": ["Charges from +3 to −3 were calculated, in a supercell of 54 atoms whose images lie 9.9 Å apart. There, at one mean-value k-point, away from Γ, VASP relaxed 38 defect structures with PBEsol, and then, with r²SCAN, the best at each charge that the defect held. A relaxation stops, often at its first step in the second functional, once it is predicted to gain under 4 meV more in the first or 8 meV in the second, and that gain is counted. One that runs out of steps may have up to 50 meV left. The size correction (after Kumagai and Oba) uses a static permittivity of 15 to 24 by axis.", "VASP then ran HSE06 on six of the defect's structures and on the perfect cell, with the atoms held. Those are the states that were stable in r²SCAN or might become so, and the hybrid hasn't tested any other charge. The valence-band top is the perfect cell's highest level, moved by r²SCAN's step from its k-point to the true top, and the gap of 1.7 eV is HSE06's by our DFT code.", "Where Cr has a partly filled d or f shell, its levels are less sure, since its structures and spins are r²SCAN's, and a hybrid too can misplace such a shell.", "Only the nearest neighbours are listed, so longer bonds may be left out.", "The remaining notes are on the crystal's structure and ground state.", "The gap in r²SCAN is typically 20 to 30% too narrow, by our tests."], "caution": "Some of these results are doubtful; see the notes after them.", "values": {"host_band_gap_eV": 1.69, "stable_charges": [1, 0, -1, -2], "transition_levels": [{"charges": "+1/0", "above_valence_band_eV": 0.04, "below_conduction_band_eV": 1.64}, {"charges": "0/-1", "above_valence_band_eV": 0.46, "below_conduction_band_eV": 1.23}, {"charges": "-1/-2", "above_valence_band_eV": 1.27, "below_conduction_band_eV": 0.42}]}, "structure": {"cell": {"a": 12.619, "b": 9.851, "c": 6.454, "beta": 91.02}, "sites": [["Ca", "4e", 0, 0.1004, 0.25], ["Ca", "8f", 0.1215, 0.3728, 0.9759], ["Ga", "8f", 0.2026, 0.1213, 0.5918], ["P", "8f", 0.1141, 0.3279, 0.4785], ["P", "8f", 0.1539, 0.088, 0.9382]], "relaxed_in": "r²SCAN", "starting_structure": "a calculated one from the Materials Project"}, "ground_state": {"method": "r²SCAN", "program": "our DFT code", "energy_above_hull_meV_per_atom": 0, "magnetic_order": "none"}, "notes_on_the_results": {"notes": ["As the Fermi level rises through the gap, the defect's charge goes from +1 to 0, then −1, then −2. (+1/0) lies 0.04 eV above the valence-band top and 1.64 eV below the conduction-band bottom. (0/−1) lies 0.46 eV above the valence-band top and 1.23 eV below the conduction-band bottom. (−1/−2) lies 1.27 eV above the valence-band top and 0.42 eV below the conduction-band bottom.", "Counting from the valence-band top, the study from r²SCAN's energies, in the same gap, has (+1/0) at 0.27 eV; (0/−1) at 0.65 eV; (−1/−2) at 1.21 eV.", "At a charge of +1, with two unpaired electrons and 83% of the atoms' spin on one Cr, it has 4 P at 2.29 to 2.33 Å, where Ga had 4 P at 2.35 to 2.43 Å. At a charge of 0, with three unpaired electrons and 89% of the atoms' spin on one Cr, it has 4 P at 2.35 to 2.40 Å and 1 Ga at 2.85 Å, where Ga had 4 P at 2.35 to 2.43 Å. At a charge of −1, with four unpaired electrons and 93% of the atoms' spin on one Cr, it has 4 P at 2.39 to 2.48 Å and 1 Ga at 2.87 Å, where Ga had 4 P at 2.35 to 2.43 Å and 1 Ga at 3.05 Å. At a charge of −2, with five unpaired electrons and 91% of the atoms' spin on one Cr, it has 4 P at 2.46 to 2.52 Å and 1 Ga at 2.78 Å, where Ga had 4 P at 2.35 to 2.43 Å.", "The level (+1/0) lies so near the valence-band top that the charge +1 may not be stable."]}, "run_times": {"this_property": ["Our DFT code, r²SCAN single point (18 atoms, 24 k-points): 9 s on 4 vCPUs (AMD EPYC).", "Our DFT code, HSE06 single point with band energies (18 atoms, 50 k-points, bands at 3 k-points): 3.1 min on 32 vCPUs (AMD EPYC).", "Our DFT code, r²SCAN single point with band energies (18 atoms, 50 k-points, bands at 4 k-points): 15 s on 4 vCPUs (AMD EPYC).", "Our DFT code, r²SCAN DFPT Γ-point phonons, permittivity and Born charges with their ground state (18 atoms, 72 k-points, further k-points of its own for the field's response): 3.2 min on 16 vCPUs (AMD EPYC).", "pydefect, finite-size charge corrections, 44 runs: 2 to 4 s each on 4 vCPUs, summing to 94 s.", "Its runs, timed or not, include those on the perfect crystal, and the semilocal search for the defect's structures."]}}